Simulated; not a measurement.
{"formula": "SrPtAl4", "space_group": "Cmcm", "property": "orbital make-up of the electronic states", "method": {"name": "r²SCAN, with Löwdin's projections of the states", "program": "our DFT code", "known_error": "In our tests on 61 crystals, our DFT code and VASP agreed within 0.05 eV on a centre and 1 point on a share nine times in ten, but another choice of orbitals often changes a share by 10 to 60% of itself, and typically moves a centre by 0.1 eV, or by 0.3 for an early metal's d and 0.7 for a metal's p."}, "notes": ["Our DFT code projects the states on free atoms' orbitals, made orthogonal by Löwdin's method, and our own script averages over energy, so counts and shares are approximate.", "A shell's centre is the mean energy of the middle 80% of its filled states, over all its element's atoms, and its marks are the means around their 10% and 90% points. Its count includes its share of the bonds, so a formally empty shell has one too.", "Energies are from the Fermi level, and states are counted down to −12 eV, or −17 for Al 3p. A shell may have gaps between its marks, so its centre is a mean and needn't be a level. Weight in a distant band can pull a mark far out, and the centre too.", "Densities of states are of both spins, and are converged to about 5%, except beside narrow peaks and in dips. Those at the Fermi level are averaged over about 0.1 eV, so beside a steep edge they take in its tail.", "The rest of the states lies in shells that aren't named, such as most elements' outer s, or in no orbital, as between the atoms. Most metals' empty p shells aren't projected on, so their neighbours' counts and shares take in part of that weight.", "The empty d shell of Sr is projected on for the shares, and not for the counts.", "The d shell of Sr is wide enough to take in part of the neighbours' states, so its weight at the Fermi level can be too high.", "These states are calculated without spin–orbit coupling, which would split Pt 5d."], "values": {"filled_shells": {"Pt 5d": {"electrons_per_atom": 9.1, "centre_eV": -4.46, "lower_mark_eV": -5.9, "upper_mark_eV": -2.7}, "Al 3p": {"electrons_per_atom": 2.2, "centre_eV": -3.03, "lower_mark_eV": -7.0, "upper_mark_eV": -0.6}}, "states_at_the_fermi_level_per_eV_per_atom": 0.28, "mean_states_per_eV_per_atom_in_ranges_from_the_fermi_level": {"−1.5 to 0 eV": 0.45, "−0.3 to 0 eV": 0.3, "0 to 0.3 eV": 0.27, "0 to 1.5 eV": 0.27}, "shares_at_the_fermi_level_percent": {"Al 3p": 57, "Sr 4d": 19, "Pt 5d": 7, "the rest": 17}, "states_at_the_fermi_level_per_eV_per_atom_of_its_element": {"Sr 4d": 0.32, "Pt 5d": 0.12, "Al 3p": 0.24}}, "structure": {"cell": {"a": 4.274, "b": 16.289, "c": 6.833}, "sites": [["Sr", "4c", 0, 0.3809, 0.25], ["Pt", "4c", 0, 0.7221, 0.25], ["Al", "4a", 0, 0, 0], ["Al", "4c", 0, 0.5725, 0.25], ["Al", "8f", 0, 0.1893, 0.0541]], "relaxed_in": "r²SCAN", "starting_structure": "a calculated one from the Alexandria database"}, "ground_state": {"method": "r²SCAN", "program": "our DFT code", "energy_above_hull_meV_per_atom": 84, "magnetic_order": "none"}, "notes_on_the_results": {"notes": ["Within 1.5 eV of the Fermi level the density of states, per eV and atom and averaged over about 0.1 eV, is highest (0.59) at −0.95 eV. It stays above half of that from −2.58 to −0.08 eV, which reaches beyond those 1.5 eV. Within 1.5 eV of the Fermi level it is lowest (0.23) at +0.95 eV."]}, "run_times": {"this_property": ["Our DFT code, r²SCAN single point with density of states, 2 runs (12 atoms, 405 k-points, 2,560-point k-mesh for the density of states): 31 to 37 s each on 16 vCPUs (AMD EPYC).", "Of these, the runs added for the analysis of the shells (methods run: r²SCAN) used 8.3 vCPU-minutes.", "Of these, the runs added for the analysis of the Fermi level (methods run: r²SCAN) used 9.9 vCPU-minutes.", "A calculation may also rest on runs that weren't added for it."]}}